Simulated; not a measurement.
{"formula": "La2MgTe4", "space_group": "I-42d", "property": "spin–orbit splittings at the band edges", "method": {"name": "r²SCAN with spin–orbit coupling", "program": "dft", "known_error": "In our tests on 11 semiconductors with no atom heavier than tellurium, r²SCAN's split-off energies were typically 5% under the measured ones (in Carrier and Wei, arXiv:cond-mat/0403409), while its gaps are usually too narrow, and its spin splittings have had only one test against measurement (Sakano et al., arXiv:1205.3005)."}, "notes": ["The bands, and so the gap, were made self-consistent with spin–orbit coupling, with no atom moved.", "The remaining notes are on the crystal's structure and ground state.", "The gap in r²SCAN+rVV10 is typically 20 to 30% too narrow, by our tests.", "With spin–orbit coupling a gap in r²SCAN+rVV10 is usually too narrow, so it needn't be nearer the real one than the gap without."], "values": {"r²SCAN_gap_without_the_coupling_eV": 1.36, "r²SCAN_gap_with_the_coupling_eV": 1.11, "valence_top_at": "Γ", "conduction_bottom_at": "Γ", "valence_spin_splitting_meV": 0, "valence_spin_splitting_coefficient_α_eV_Å": "under 0.05", "conduction_spin_splitting_meV": 0, "conduction_spin_splitting_coefficient_α_eV_Å": 0.1}, "structure": {"cell": {"a": 9.357, "c": 10.041}, "sites": [["Mg", "4a", 0, 0, 0], ["La", "8d", 0.379, 0.25, 0.125], ["Te", "16e", 0.0692, 0.1986, 0.3058]], "relaxed_in": "r²SCAN+rVV10", "starting_structure": "a guess, made by putting other elements into a known structure and scaling its cell"}, "ground_state": {"method": "r²SCAN+rVV10", "program": "dft", "energy_above_hull_meV_per_atom": 87, "magnetic_order": "none"}, "notes_on_the_results": {"notes": ["Without the coupling, the valence edge at Γ has three levels within 185 meV. With it, the second pair of levels there lies 113 meV lower than the first, and the third 838 meV lower. The closest fit to one threefold level has a split-off energy of 766 meV. That doesn't count as a value, since without the coupling another level lies 605 meV lower, and the coupling here may be strong enough to mingle the two.", "Without the coupling, the conduction edge isn't a threefold level that lies clear of the other bands, so it gets no split-off energy.", "Spins at the valence edge: the band's two branches lie within 1 meV of each other. Near Γ they have no splitting that is linear in k, or one with a coefficient under 0.05 eV Å. The fit gives about 0.012, which is too small to be resolved here.", "Spins at the conduction edge: the band's two branches lie within 1 meV of each other. Near Γ they part by 2αk, with a linear coefficient α of 0.10 eV Å across [0 0 1] and next to nothing along it. The spins turn the opposite way to k as k goes round the point, in Dresselhaus's pattern. Their component along any one axis makes up at most 50% of their squared length, with each direction of k weighted by its splitting squared. Rashba's pattern makes up 0% of the spins' squared length, with the same weights."]}, "run_times": {"this_property": ["r²SCAN single point, 2 runs (14 atoms): 15 s (3×3×3 k-mesh) and 24 s (5×5×5 k-mesh) on 4 vCPUs (AMD EPYC).", "r²SCAN single point with band energies (14 atoms, 3×3×3 k-mesh, bands at 37 k-points): 14 s on 16 vCPUs (AMD EPYC).", "r²SCAN single point with band energies (14 atoms, 3×3×3 k-mesh, bands at 13 k-points): 19 s on 4 vCPUs (AMD EPYC).", "r²SCAN+SOC single point with band energies (14 atoms, 3×3×3 k-mesh, with a search for the band edges over many further k-points): 70 s on 16 vCPUs (AMD EPYC).", "Together these used 26 vCPU-minutes."]}}